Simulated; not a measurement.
{"formula": "Na2MnGeO4", "space_group": "Pc", "property": "surface energy and band edges", "of": {"face": "(0 1 0)", "termination": "NaMnO, with O at 0.15 Å, O at 0.73 Å and Ge at 0.84 Å beneath it as cut"}, "method": {"name": "r²SCAN+U (U = 1.7 eV on Mn) on a slab, with HSE06 for the band edges that are marked so", "program": "dft", "known_error": "Magnets with a gap are untested, and on ten faces of other crystals ionisation energies were on average 0.8 eV too low in r²SCAN and 0.4 eV off in HSE06, and up to 1.7 and 1.1 too low. No slab in those tests had a U."}, "notes": ["The slab was started in the crystal's magnetic order, and no other was tried at the face.", "The moments are sizes, for each element's outermost atoms, however deep those lie. Each is within a sphere whose radius is about 0.4 of its atom's shortest bond, so a change in that bond at the face changes the value by that alone.", "The cut breaks 5.2 Mn–O (2.06 Å) and 5.2 Na–O (2.29 Å) bonds per nm², for the two new faces together.", "With a U, the d or f electrons at a face may have several states, and no other was sought.", "The slab is bare and stoichiometric. A learned potential (PET-OMat) chose its cut and starting positions, from which r²SCAN+U relaxed it, with its middle held. A reconstruction may have been missed.", "The remaining notes are on the crystal's structure and ground state.", "In our tests on oxides of divalent Mn or Ni, the gap in r²SCAN with a U was mostly too narrow, by up to 1.8 eV.", "r²SCAN+U can choose the wrong magnetic order, or give one to a crystal that really has none."], "structure": {"cell": {"a": 5.41, "b": 5.768, "c": 8.92, "beta": 127.16}, "sites": [["Na", "2a", 0, 0.1676, 0], ["Na", "2a", 0.2529, 0.3226, 0.7555], ["Mn", "2a", 0.7383, 0.32, 0.2478], ["Ge", "2a", 0.4872, 0.1813, 0.5021], ["O", "2a", 0.1435, 0.1995, 0.4823], ["O", "2a", 0.4131, 0.3004, 0.2967], ["O", "2a", 0.5941, 0.1125, 0.0217], ["O", "2a", 0.7799, 0.336, 0.7054]], "relaxed_in": "r²SCAN+U (U = 1.7 eV on Mn)", "starting_structure": "a calculated one from the Open Quantum Materials Database", "slab": {"atoms": 96, "thickness_A": 17.3, "surface_cell": {"a": 8.92, "b": 8.95, "gamma": 105.5}}}, "values": {"surface_energy_J_per_m2": 0.72, "ionisation_energy_eV": 4.82, "electron_affinity_eV": 2.41, "ionisation_energy_hse06_eV": 5.41, "electron_affinity_hse06_eV": 2.04, "gap_at_face_eV": 2.4, "tensile_surface_stress_averaged_over_directions_N_per_m": -0.2, "outer_atoms_move_out_from_slab_middle_A": {"Mn": -0.36, "Na": 0.03, "O": -0.09}, "moment_within_spheres_of_topmost_atoms_μB": {"Mn": 3.89}, "their_moment_within_spheres_in_the_crystal_μB": {"Mn": 4.04}}, "ground_state": {"method": "r²SCAN+U", "program": "dft", "energy_above_hull_meV_per_atom": 0, "magnetic_order": "antiferromagnetic"}, "run_times": {"this_property": ["The learned potential PET-OMat, first guess at the structure, which DFT may not use (32 atoms): 11 s on 4 vCPUs (AMD EPYC).", "The learned potential PET-OMat, screening and relaxations of candidate slabs, 5 runs: from 2.1 min (at most 96 atoms, 1 face) to 7.8 min (at most 200 atoms, 5 faces) on 16 vCPUs, summing to 22 min.", "r²SCAN+U relaxation in a fixed cell, 4 runs (4 k-points, spin-polarised, cell with vacuum, 5 steps): from 33 s (64 atoms) to 4.2 min (160 atoms) on 16 vCPUs (AMD EPYC), summing to 8.1 min.", "r²SCAN+U single point, 22 runs (spin-polarised): from 26 s (32 atoms, 36 k-points) to 18 min (96 atoms, 36 k-points, cell with vacuum) on 16 vCPUs (AMD EPYC), summing to 1.9 h.", "r²SCAN+U single point, 2 runs (160 atoms, spin-polarised, cell with vacuum): 20 min (30 k-points) and 21 min (35 k-points) on 32 vCPUs (AMD EPYC).", "r²SCAN+U single point with band energies, 3 runs (spin-polarised): from 15 s (32 atoms, 16 k-points, bands at 1 k-point) to 13 min (160 atoms, 6 k-points, bands at 14 k-points, cell with vacuum) on 16 vCPUs (AMD EPYC), summing to 18 min.", "HSE06 single point, 3 runs (spin-polarised): from 47 s (32 atoms, 16 k-points) to 7.9 min (96 atoms, 4 k-points, cell with vacuum) on 16 vCPUs (AMD EPYC), summing to 11 min.", "Together these used 68 vCPU-hours.", "These runs were for 7 cuts of its faces together."]}}